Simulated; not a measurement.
{"material": "amorphous GeSiO₄ on GaN", "family": "amorphous insulators on GaN and silicon carbide", "design": {"channel": "GaN", "host": "Ge", "guest": "Si", "share": 0.5, "nitrogen": 0}, "what": "one periodic stack of amorphous GeSiO₄ and GaN(0001), with two interfaces", "formula": "Ga120Ge20H18N120O89Si20", "method": "Quenched from the melt with the learned potential PET-MAD, and partly relaxed in r²SCAN with the channel's inner planes held. The barriers use this stack's line-up, HSE06 edges for the channel, and dielectric-dependent PBE0 edges for the vibrating glass. The channel is two mirrored halves, whose backs are capped with hydrogen and face each other across a gap.", "check_against_measurements": {"summary": "Barriers for holes were compared with 18 photoemission values from three groups, mostly of simple oxides on GaN. A change of insulator within one group's values was 0.63 eV off, against 1.03 eV for predicting no change, but among the metal oxides alone it was hardly better than predicting no change. Barriers for electrons failed the same check (1.6 eV off, no better than no change), and oxynitrides, the interface's own dipole and the other properties are unchecked.", "properties": {"barrier for holes": {"bar": "missed, with an error in a change of 0.63 eV, where 0.5 was allowed and predicting no change gives 1.03", "least_change_taken_as_resolved": "0.65 eV"}}, "failed": {"barrier for electrons": "an error in a change of 1.63 eV, against a bar of 0.50 and 1.60 for predicting no change"}}, "known_limit": "Against 12 measured cases on GaN and SiC, ten of this method's conduction edges were within about 0.8 eV, as often high as low. MgO's was about 3 eV too low, and that of an oxide of Al and Ti 1.5 eV too high. So a change in the barrier for electrons between insulators was no better than predicting none.", "caveats": ["By our own rule, a cell is partly crystallised if its cations' strongest Bragg peak is over half a perfect crystal's. Glassy ones have 0.15 to 0.4 of it, and some lie between.", "The hybrid's gaps of these glasses can miss those of real films by about 2 eV either way. Silica's is 9.9 eV against a measured 8.9 (Afanas'ev and Stesmans, 2000), and MgO's barriers on GaN are 2.3 eV for holes and 0.1 for electrons, against a measured 1.2 and 2.8 (Supardan and colleagues, 2019)."], "against_photoemission": "This very pair wasn't compared. In the check's SiO₂ on GaN, the barrier for holes is within 0.1 eV of the median of 2 series of measurements (whose values span 1.2 eV). This design may miss by another amount.", "quench_ps": 13.8, "partly_crystallised": false, "strongest_bragg_peak_of_the_cations": 0.195, "barriers_ev": {"electrons": 2.134, "holes": 2.927}, "r2scan_gap_at_one_k_point_ev": 2.428, "largest_force_left_ev_angstrom": 0.096, "structure_from_learned_potential": {"lattice_angstrom": [[9.567, 5.524, 0.0], [-9.567, 5.524, 0.0], [0.0, 0.0, 48.379]], "sites_fractional": [["Ga", 0.9987, 0.5001, 0.5806], ["Ga", 0.1696, 0.8387, 0.5801], ["Ga", 0.9999, 0.005, 0.5765], ["Ga", 0.1695, 0.3358, 0.5809], ["Ga", 0.3305, 0.6692, 0.583], ["Ga", 0.3333, 0.1705, 0.5795], ["Ga", 0.4999, 0.5073, 0.5789], ["Ga", 0.6671, 0.8355, 0.5808], ["Ga", 0.5037, 0.0058, 0.5809], ["Ga", 0.6669, 0.3384, 0.5775], ["Ga", 0.8325, 0.6706, 0.5783], ["Ga", 0.8383, 0.1717, 0.5776], ["N", 0.1642, 0.6691, 0.5678], ["N", 0.3366, 0.0042, 0.567], ["N", 0.1671, 0.1692, 0.5658], ["N", 0.3318, 0.5057, 0.5669], ["N", 0.4987, 0.8354, 0.5685], ["N", 0.5006, 0.3392, 0.5663], ["N", 0.6696, 0.6726, 0.5657], ["N", 0.832, 0.0011, 0.5652], ["N", 0.6693, 0.1715, 0.5662], ["N", 0.8343, 0.5049, 0.5664], ["N", 0.0011, 0.8365, 0.5663], ["N", 0.0059, 0.3392, 0.5663], ["Ga", 0.1668, 0.6668, 0.5271], ["Ga", 0.3339, 0.0005, 0.5266], ["Ga", 0.1672, 0.1679, 0.5259], ["Ga", 0.3325, 0.5012, 0.5268], ["Ga", 0.4993, 0.8329, 0.5274], ["Ga", 0.4998, 0.3344, 0.526], ["Ga", 0.6671, 0.6679, 0.5259], ["Ga", 0.8324, 0.9994, 0.5256], ["Ga", 0.6665, 0.1664, 0.526], ["Ga", 0.8341, 0.5008, 0.526], ["Ga", 0.0005, 0.8335, 0.526], ["Ga", 0.0017, 0.3346, 0.5263], ["N", 0.0, 0.5, 0.513], ["N", 0.1667, 0.8333, 0.513], ["N", 0.0, 0.0, 0.513], ["N", 0.1667, 0.3333, 0.513], ["N", 0.3333, 0.6667, 0.513], ["N", 0.3333, 0.1667, 0.513], ["N", 0.5, 0.5, 0.513], ["N", 0.6667, 0.8333, 0.513], ["N", 0.5, 0.0, 0.513], ["N", 0.6667, 0.3333, 0.513], ["N", 0.8333, 0.6667, 0.513], ["N", 0.8333, 0.1667, 0.513], ["Ga", 0.0, 0.5, 0.4726], ["Ga", 0.1667, 0.8333, 0.4726], ["Ga", 0.0, 0.0, 0.4726], ["Ga", 0.1667, 0.3333, 0.4726], ["Ga", 0.3333, 0.6667, 0.4726], ["Ga", 0.3333, 0.1667, 0.4726], ["Ga", 0.5, 0.5, 0.4726], ["Ga", 0.6667, 0.8333, 0.4726], ["Ga", 0.5, 0.0, 0.4726], ["Ga", 0.6667, 0.3333, 0.4726], ["Ga", 0.8333, 0.6667, 0.4726], ["Ga", 0.8333, 0.1667, 0.4726], ["N", 0.1667, 0.6667, 0.4594], ["N", 0.3333, 1.0, 0.4594], ["N", 0.1667, 0.1667, 0.4594], ["N", 0.3333, 0.5, 0.4594], ["N", 0.5, 0.8333, 0.4594], ["N", 0.5, 0.3333, 0.4594], ["N", 0.6667, 0.6667, 0.4594], ["N", 0.8333, 1.0, 0.4594], ["N", 0.6667, 0.1667, 0.4594], ["N", 0.8333, 0.5, 0.4594], ["N", 0.0, 0.8333, 0.4594], ["N", 1.0, 0.3333, 0.4594], ["Ga", 0.1667, 0.6667, 0.4189], ["Ga", 0.3333, 1.0, 0.4189], ["Ga", 0.1667, 0.1667, 0.4189], ["Ga", 0.3333, 0.5, 0.4189], ["Ga", 0.5, 0.8333, 0.4189], ["Ga", 0.5, 0.3333, 0.4189], ["Ga", 0.6667, 0.6667, 0.4189], ["Ga", 0.8333, 1.0, 0.4189], ["Ga", 0.6667, 0.1667, 0.4189], ["Ga", 0.8333, 0.5, 0.4189], ["Ga", 0.0, 0.8333, 0.4189], ["Ga", 1.0, 0.3333, 0.4189], ["N", 0.0, 0.5, 0.4057], ["N", 0.1667, 0.8333, 0.4057], ["N", 0.0, 0.0, 0.4057], ["N", 0.1667, 0.3333, 0.4057], ["N", 0.3333, 0.6667, 0.4057], ["N", 0.3333, 0.1667, 0.4057], ["N", 0.5, 0.5, 0.4057], ["N", 0.6667, 0.8333, 0.4057], ["N", 0.5, 0.0, 0.4057], ["N", 0.6667, 0.3333, 0.4057], ["N", 0.8333, 0.6667, 0.4057], ["N", 0.8333, 0.1667, 0.4057], ["Ga", 0.0, 0.5, 0.3652], ["Ga", 0.1667, 0.8333, 0.3652], ["Ga", 0.0, 0.0, 0.3652], ["Ga", 0.1667, 0.3333, 0.3652], ["Ga", 0.3333, 0.6667, 0.3652], ["Ga", 0.3333, 0.1667, 0.3652], ["Ga", 0.5, 0.5, 0.3652], ["Ga", 0.6667, 0.8333, 0.3652], ["Ga", 0.5, 0.0, 0.3652], ["Ga", 0.6667, 0.3333, 0.3652], ["Ga", 0.8333, 0.6667, 0.3652], ["Ga", 0.8333, 0.1667, 0.3652], ["N", 0.1667, 0.6667, 0.352], ["N", 0.3333, 1.0, 0.352], ["N", 0.1667, 0.1667, 0.352], ["N", 0.3333, 0.5, 0.352], ["N", 0.5, 0.8333, 0.352], ["N", 0.5, 0.3333, 0.352], ["N", 0.6667, 0.6667, 0.352], ["N", 0.8333, 1.0, 0.352], ["N", 0.6667, 0.1667, 0.352], ["N", 0.8333, 0.5, 0.352], ["N", 0.0, 0.8333, 0.352], ["N", 1.0, 0.3333, 0.352], ["H", 0.3333, 1.0, 0.3309], ["H", 0.1667, 0.1667, 0.3309], ["H", 0.3333, 0.5, 0.3309], ["H", 0.5, 0.8333, 0.3309], ["H", 0.6667, 0.6667, 0.3309], ["H", 0.6667, 0.1667, 0.3309], ["H", 0.8333, 0.5, 0.3309], ["H", 0.0, 0.8333, 0.3309], ["H", 1.0, 0.3333, 0.3309], ["Ga", 0.0043, 0.4997, 0.0], ["Ga", 0.1682, 0.832, 0.9983], ["Ga", 0.9984, 0.002, 0.9993], ["Ga", 0.1675, 0.3338, 0.0017], ["Ga", 0.3345, 0.6655, 0.0017], ["Ga", 0.3351, 0.1711, 0.9993], ["Ga", 0.5016, 0.5025, 0.0044], ["Ga", 0.6647, 0.8381, 0.9993], ["Ga", 0.5075, 0.0002, 0.0004], ["Ga", 0.6647, 0.3333, 0.9985], ["Ga", 0.8329, 0.6649, 0.9994], ["Ga", 0.8345, 0.1745, 0.9991], ["N", 0.166, 0.6666, 0.0137], ["N", 0.3369, 0.0018, 0.0109], ["N", 0.1654, 0.1643, 0.0135], ["N", 0.3341, 0.5002, 0.0151], ["N", 0.4998, 0.8307, 0.0147], ["N", 0.5017, 0.3348, 0.0141], ["N", 0.6698, 0.6728, 0.0138], ["N", 0.8311, 0.0042, 0.012], ["N", 0.6685, 0.1716, 0.0136], ["N", 0.8358, 0.4987, 0.0119], ["N", 0.0007, 0.8339, 0.0116], ["N", 0.0032, 0.3359, 0.0141], ["Ga", 0.1662, 0.6664, 0.0537], ["Ga", 0.3339, 0.0001, 0.0526], ["Ga", 0.1666, 0.1661, 0.0535], ["Ga", 0.333, 0.5002, 0.0547], ["Ga", 0.5005, 0.833, 0.0542], ["Ga", 0.5004, 0.3325, 0.054], ["Ga", 0.6679, 0.6686, 0.0539], ["Ga", 0.8329, 0.0008, 0.0529], ["Ga", 0.6675, 0.1679, 0.0534], ["Ga", 0.8334, 0.4992, 0.0529], ["Ga", 0.0004, 0.8335, 0.0527], ["Ga", 0.0003, 0.3337, 0.0539], ["N", 0.0, 0.5, 0.0669], ["N", 0.1667, 0.8333, 0.0669], ["N", 0.0, 0.0, 0.0669], ["N", 0.1667, 0.3333, 0.0669], ["N", 0.3333, 0.6667, 0.0669], ["N", 0.3333, 0.1667, 0.0669], ["N", 0.5, 0.5, 0.0669], ["N", 0.6667, 0.8333, 0.0669], ["N", 0.5, 0.0, 0.0669], ["N", 0.6667, 0.3333, 0.0669], ["N", 0.8333, 0.6667, 0.0669], ["N", 0.8333, 0.1667, 0.0669], ["Ga", 0.0, 0.5, 0.1074], ["Ga", 0.1667, 0.8333, 0.1074], ["Ga", 0.0, 0.0, 0.1074], ["Ga", 0.1667, 0.3333, 0.1074], ["Ga", 0.3333, 0.6667, 0.1074], ["Ga", 0.3333, 0.1667, 0.1074], ["Ga", 0.5, 0.5, 0.1074], ["Ga", 0.6667, 0.8333, 0.1074], ["Ga", 0.5, 0.0, 0.1074], ["Ga", 0.6667, 0.3333, 0.1074], ["Ga", 0.8333, 0.6667, 0.1074], ["Ga", 0.8333, 0.1667, 0.1074], ["N", 0.1667, 0.6667, 0.1206], ["N", 0.3333, 1.0, 0.1206], ["N", 0.1667, 0.1667, 0.1206], ["N", 0.3333, 0.5, 0.1206], ["N", 0.5, 0.8333, 0.1206], ["N", 0.5, 0.3333, 0.1206], ["N", 0.6667, 0.6667, 0.1206], ["N", 0.8333, 1.0, 0.1206], ["N", 0.6667, 0.1667, 0.1206], ["N", 0.8333, 0.5, 0.1206], ["N", 0.0, 0.8333, 0.1206], ["N", 1.0, 0.3333, 0.1206], ["Ga", 0.1667, 0.6667, 0.1611], ["Ga", 0.3333, 1.0, 0.1611], ["Ga", 0.1667, 0.1667, 0.1611], ["Ga", 0.3333, 0.5, 0.1611], ["Ga", 0.5, 0.8333, 0.1611], ["Ga", 0.5, 0.3333, 0.1611], ["Ga", 0.6667, 0.6667, 0.1611], ["Ga", 0.8333, 1.0, 0.1611], ["Ga", 0.6667, 0.1667, 0.1611], ["Ga", 0.8333, 0.5, 0.1611], ["Ga", 0.0, 0.8333, 0.1611], ["Ga", 1.0, 0.3333, 0.1611], ["N", 0.0, 0.5, 0.1743], ["N", 0.1667, 0.8333, 0.1743], ["N", 0.0, 0.0, 0.1743], ["N", 0.1667, 0.3333, 0.1743], ["N", 0.3333, 0.6667, 0.1743], ["N", 0.3333, 0.1667, 0.1743], ["N", 0.5, 0.5, 0.1743], ["N", 0.6667, 0.8333, 0.1743], ["N", 0.5, 0.0, 0.1743], ["N", 0.6667, 0.3333, 0.1743], ["N", 0.8333, 0.6667, 0.1743], ["N", 0.8333, 0.1667, 0.1743], ["Ga", 0.0, 0.5, 0.2147], ["Ga", 0.1667, 0.8333, 0.2147], ["Ga", 0.0, 0.0, 0.2147], ["Ga", 0.1667, 0.3333, 0.2147], ["Ga", 0.3333, 0.6667, 0.2147], ["Ga", 0.3333, 0.1667, 0.2147], ["Ga", 0.5, 0.5, 0.2147], ["Ga", 0.6667, 0.8333, 0.2147], ["Ga", 0.5, 0.0, 0.2147], ["Ga", 0.6667, 0.3333, 0.2147], ["Ga", 0.8333, 0.6667, 0.2147], ["Ga", 0.8333, 0.1667, 0.2147], ["N", 0.1667, 0.6667, 0.228], ["N", 0.3333, 1.0, 0.228], ["N", 0.1667, 0.1667, 0.228], ["N", 0.3333, 0.5, 0.228], ["N", 0.5, 0.8333, 0.228], ["N", 0.5, 0.3333, 0.228], ["N", 0.6667, 0.6667, 0.228], ["N", 0.8333, 1.0, 0.228], ["N", 0.6667, 0.1667, 0.228], ["N", 0.8333, 0.5, 0.228], ["N", 0.0, 0.8333, 0.228], ["N", 1.0, 0.3333, 0.228], ["H", 0.3333, 1.0, 0.249], ["H", 0.1667, 0.1667, 0.249], ["H", 0.3333, 0.5, 0.249], ["H", 0.5, 0.8333, 0.249], ["H", 0.6667, 0.6667, 0.249], ["H", 0.6667, 0.1667, 0.249], ["H", 0.8333, 0.5, 0.249], ["H", 0.0, 0.8333, 0.249], ["H", 1.0, 0.3333, 0.249], ["O", 0.964, 0.3027, 0.6961], ["O", 0.138, 0.5844, 0.8308], ["O", 0.1617, 0.8691, 0.6179], ["Ge", 0.8336, 0.0175, 0.6303], ["O", 0.0917, 0.0369, 0.8224], ["O", 0.6941, 0.8648, 0.6183], ["O", 0.8384, 0.2276, 0.7786], ["O", 0.3005, 0.2329, 0.7979], ["Si", 0.9604, 0.9594, 0.8815], ["O", 0.5428, 0.0976, 0.7052], ["O", 0.3361, 0.2059, 0.9621], ["O", 0.1768, 0.004, 0.7704], ["Ge", 0.1411, 0.8406, 0.7575], ["O", 0.8422, 0.2272, 0.8765], ["Si", 0.9485, 0.2113, 0.7982], ["O", 0.7084, 0.5701, 0.7524], ["O", 0.444, 0.6539, 0.6591], ["O", 0.7762, 0.0325, 0.9249], ["O", 0.4834, 0.3294, 0.7574], ["O", 0.3572, 0.8789, 0.8769], ["O", 0.1069, 0.3745, 0.8629], ["O", 0.5004, 0.5131, 0.9647], ["O", 0.984, 0.994, 0.617], ["O", 0.7838, 0.3419, 0.8358], ["O", 0.4027, 0.6646, 0.8763], ["Si", 0.1635, 0.453, 0.8335], ["O", 0.1772, 0.1608, 0.6598], ["Si", 0.587, 0.0027, 0.7232], ["O", 0.627, 0.3132, 0.9618], ["O", 0.4045, 0.3974, 0.6542], ["O", 0.5935, 0.982, 0.9692], ["Ge", 0.4738, 0.2815, 0.792], ["O", 0.7827, 0.6229, 0.9628], ["O", 0.8704, 0.241, 0.9636], ["O", 0.2963, 0.6844, 0.6195], ["O", 0.1108, 0.8071, 0.829], ["O", 0.8324, 0.5184, 0.6578], ["Si", 0.6322, 0.4103, 0.7414], ["Ge", 0.2905, 0.7609, 0.709], ["O", 0.9609, 0.75, 0.7567], ["Ge", 0.6084, 0.9997, 0.9336], ["O", 0.1683, 0.5073, 0.6616], ["O", 0.3551, 0.0709, 0.8414], ["Ge", 0.1403, 0.4397, 0.6951], ["O", 0.8566, 0.1449, 0.8263], ["O", 0.8924, 0.8756, 0.9102], ["O", 0.9558, 0.4623, 0.6173], ["Si", 0.6569, 0.2971, 0.93], ["O", 0.5727, 0.4152, 0.8155], ["Ge", 0.5183, 0.4584, 0.9013], ["O", 0.1664, 0.8029, 0.9608], ["O", 0.7968, 0.7505, 0.798], ["Si", 0.3016, 0.6581, 0.6518], ["O", 0.0267, 0.0909, 0.71], ["Ge", 0.2102, 0.7429, 0.8138], ["O", 0.7407, 0.0312, 0.7147], ["O", 0.6601, 0.6185, 0.6605], ["Si", 0.7719, 0.1969, 0.8464], ["Ge", 0.3293, 0.3492, 0.9507], ["O", 0.2448, 0.3675, 0.7039], ["O", 0.5743, 0.1939, 0.7935], ["Si", 0.9982, 0.2651, 0.8854], ["O", 0.2979, 0.7752, 0.6727], ["Si", 0.3701, 0.7645, 0.8957], ["O", 0.7495, 0.2515, 0.654], ["Si", 0.8282, 0.6556, 0.7759], ["O", 0.985, 0.0136, 0.9617], ["Ge", 0.8952, 0.1197, 0.6963], ["O", 0.1923, 0.3597, 0.9643], ["O", 0.6276, 0.6183, 0.9179], ["Si", 0.2812, 0.2706, 0.636], ["Ge", 0.4376, 0.9715, 0.8469], ["O", 0.8565, 0.6967, 0.6179], ["Ge", 0.7621, 0.74, 0.834], ["O", 0.0301, 0.3345, 0.9162], ["O", 0.496, 0.4871, 0.8675], ["O", 0.5239, 0.5709, 0.6138], ["O", 0.9418, 0.7974, 0.6632], ["O", 0.199, 0.328, 0.6175], ["Ge", 0.8485, 0.939, 0.9391], ["O", 0.3902, 0.8474, 0.8206], ["O", 0.8249, 0.3801, 0.9249], ["Si", 0.6536, 0.6328, 0.9507], ["O", 0.3152, 0.1531, 0.7095], ["Ge", 0.58, 0.1789, 0.6382], ["O", 0.7878, 0.6052, 0.8472], ["O", 0.8486, 0.0261, 0.6654], ["O", 0.0412, 0.5089, 0.9586], ["O", 0.8484, 0.5422, 0.7943], ["O", 0.5178, 0.0323, 0.6187], ["Si", 0.4556, 0.5953, 0.8531], ["Ge", 0.199, 0.6753, 0.9481], ["Si", 0.5059, 0.5608, 0.6465], ["O", 0.5972, 0.3841, 0.7085], ["O", 0.4706, 0.1941, 0.6614], ["O", 0.1048, 0.9561, 0.8766], ["O", 0.4651, 0.84, 0.7205], ["Ge", 0.1943, 0.1936, 0.6957], ["O", 0.0056, 0.1225, 0.8851], ["Ge", 0.4841, 0.2121, 0.6971], ["O", 0.6142, 0.0714, 0.8497], ["Si", 0.6854, 0.2016, 0.7697], ["O", 0.8555, 0.8845, 0.8555], ["O", 0.8656, 0.1691, 0.6146], ["Si", 0.9421, 0.3585, 0.9404], ["Si", 0.8104, 0.6486, 0.6516], ["O", 0.1885, 0.5819, 0.7177], ["O", 0.0849, 0.3563, 0.8071], ["O", 0.6735, 0.3442, 0.6169], ["O", 0.5911, 0.355, 0.9069], ["Si", 0.8239, 0.3996, 0.6368], ["O", 0.2122, 0.8496, 0.7247], ["O", 0.5921, 0.711, 0.8367], ["Si", 0.1455, 0.0997, 0.7917], ["O", 0.3431, 0.195, 0.6165], ["O", 0.5852, 0.1327, 0.9212], ["Ge", 0.0169, 0.8636, 0.6308], ["O", 0.6943, 0.798, 0.959], ["O", 0.4964, 0.8432, 0.9173], ["Ge", 0.1714, 0.9714, 0.8437], ["O", 0.6004, 0.0501, 0.7552], ["O", 0.337, 0.6728, 0.9642], ["O", 0.0198, 0.1303, 0.7825], ["O", 0.35, 0.3811, 0.9156], ["O", 0.2225, 0.6753, 0.9124], ["O", 0.3295, 0.5094, 0.8315], ["O", 0.7195, 0.3318, 0.7493], ["Ge", 0.7475, 0.4675, 0.8242], ["O", 0.1986, 0.7475, 0.7779]]}, "structure_after_r2scan": {"lattice_angstrom": [[9.567, 5.524, 0.0], [-9.567, 5.524, 0.0], [0.0, 0.0, 48.379]], "sites_fractional": [["Ga", 0.9963, 0.497, 0.5808], ["Ga", 0.1678, 0.8365, 0.5802], ["Ga", 0.998, 0.0027, 0.5766], ["Ga", 0.1681, 0.3338, 0.581], ["Ga", 0.3287, 0.6672, 0.5832], ["Ga", 0.3316, 0.1688, 0.5795], ["Ga", 0.4983, 0.5057, 0.579], ["Ga", 0.6647, 0.8334, 0.5808], ["Ga", 0.5019, 0.0041, 0.581], ["Ga", 0.6648, 0.336, 0.5778], ["Ga", 0.8302, 0.6677, 0.5784], ["Ga", 0.8367, 0.1696, 0.5778], ["N", 0.1619, 0.6665, 0.568], ["N", 0.3348, 0.0025, 0.5671], ["N", 0.1651, 0.1669, 0.5658], ["N", 0.3303, 0.5042, 0.567], ["N", 0.4966, 0.8337, 0.5685], ["N", 0.4992, 0.3378, 0.5665], ["N", 0.668, 0.671, 0.5659], ["N", 0.8305, 0.9992, 0.5653], ["N", 0.6679, 0.1699, 0.5665], ["N", 0.8323, 0.5023, 0.5666], ["N", 0.999, 0.8342, 0.5665], ["N", 0.0043, 0.3369, 0.5664], ["Ga", 0.1666, 0.6666, 0.5273], ["Ga", 0.3339, 0.0004, 0.5267], ["Ga", 0.167, 0.1678, 0.5259], ["Ga", 0.3323, 0.5011, 0.5269], ["Ga", 0.4992, 0.8329, 0.5275], ["Ga", 0.4997, 0.3343, 0.5262], ["Ga", 0.6671, 0.6678, 0.526], ["Ga", 0.8323, 0.9993, 0.5256], ["Ga", 0.6664, 0.1664, 0.5262], ["Ga", 0.834, 0.5007, 0.5261], ["Ga", 0.0003, 0.8333, 0.526], ["Ga", 0.0018, 0.3345, 0.5264], ["N", 0.0, 0.5, 0.513], ["N", 0.1667, 0.8333, 0.513], ["N", 0.0, 0.0, 0.513], ["N", 0.1667, 0.3333, 0.513], ["N", 0.3333, 0.6667, 0.513], ["N", 0.3333, 0.1667, 0.513], ["N", 0.5, 0.5, 0.513], ["N", 0.6667, 0.8333, 0.513], ["N", 0.5, 0.0, 0.513], ["N", 0.6667, 0.3333, 0.513], ["N", 0.8333, 0.6667, 0.513], ["N", 0.8333, 0.1667, 0.513], ["Ga", 0.0, 0.5, 0.4726], ["Ga", 0.1667, 0.8333, 0.4726], ["Ga", 0.0, 0.0, 0.4726], ["Ga", 0.1667, 0.3333, 0.4726], ["Ga", 0.3333, 0.6667, 0.4726], ["Ga", 0.3333, 0.1667, 0.4726], ["Ga", 0.5, 0.5, 0.4726], ["Ga", 0.6667, 0.8333, 0.4726], ["Ga", 0.5, 0.0, 0.4726], ["Ga", 0.6667, 0.3333, 0.4726], ["Ga", 0.8333, 0.6667, 0.4726], ["Ga", 0.8333, 0.1667, 0.4726], ["N", 0.1667, 0.6667, 0.4594], ["N", 0.3333, 1.0, 0.4594], ["N", 0.1667, 0.1667, 0.4594], ["N", 0.3333, 0.5, 0.4594], ["N", 0.5, 0.8333, 0.4594], ["N", 0.5, 0.3333, 0.4594], ["N", 0.6667, 0.6667, 0.4594], ["N", 0.8333, 1.0, 0.4594], ["N", 0.6667, 0.1667, 0.4594], ["N", 0.8333, 0.5, 0.4594], ["N", 0.0, 0.8333, 0.4594], ["N", 1.0, 0.3333, 0.4594], ["Ga", 0.1667, 0.6667, 0.4189], ["Ga", 0.3333, 1.0, 0.4189], ["Ga", 0.1667, 0.1667, 0.4189], ["Ga", 0.3333, 0.5, 0.4189], ["Ga", 0.5, 0.8333, 0.4189], ["Ga", 0.5, 0.3333, 0.4189], ["Ga", 0.6667, 0.6667, 0.4189], ["Ga", 0.8333, 1.0, 0.4189], ["Ga", 0.6667, 0.1667, 0.4189], ["Ga", 0.8333, 0.5, 0.4189], ["Ga", 0.0, 0.8333, 0.4189], ["Ga", 1.0, 0.3333, 0.4189], ["N", 0.0, 0.5, 0.4057], ["N", 0.1667, 0.8333, 0.4057], ["N", 0.0, 0.0, 0.4057], ["N", 0.1667, 0.3333, 0.4057], ["N", 0.3333, 0.6667, 0.4057], ["N", 0.3333, 0.1667, 0.4057], ["N", 0.5, 0.5, 0.4057], ["N", 0.6667, 0.8333, 0.4057], ["N", 0.5, 0.0, 0.4057], ["N", 0.6667, 0.3333, 0.4057], ["N", 0.8333, 0.6667, 0.4057], ["N", 0.8333, 0.1667, 0.4057], ["Ga", 0.0, 0.5, 0.3652], ["Ga", 0.1667, 0.8333, 0.3652], ["Ga", 0.0, 0.0, 0.3652], ["Ga", 0.1667, 0.3333, 0.3652], ["Ga", 0.3333, 0.6667, 0.3652], ["Ga", 0.3333, 0.1667, 0.3652], ["Ga", 0.5, 0.5, 0.3652], ["Ga", 0.6667, 0.8333, 0.3652], ["Ga", 0.5, 0.0, 0.3652], ["Ga", 0.6667, 0.3333, 0.3652], ["Ga", 0.8333, 0.6667, 0.3652], ["Ga", 0.8333, 0.1667, 0.3652], ["N", 0.1667, 0.6667, 0.352], ["N", 0.3333, 1.0, 0.352], ["N", 0.1667, 0.1667, 0.352], ["N", 0.3333, 0.5, 0.352], ["N", 0.5, 0.8333, 0.352], ["N", 0.5, 0.3333, 0.352], ["N", 0.6667, 0.6667, 0.352], ["N", 0.8333, 1.0, 0.352], ["N", 0.6667, 0.1667, 0.352], ["N", 0.8333, 0.5, 0.352], ["N", 0.0, 0.8333, 0.352], ["N", 1.0, 0.3333, 0.352], ["H", 0.3333, 1.0, 0.3309], ["H", 0.1667, 0.1667, 0.3309], ["H", 0.3333, 0.5, 0.3309], ["H", 0.5, 0.8333, 0.3309], ["H", 0.6667, 0.6667, 0.3309], ["H", 0.6667, 0.1667, 0.3309], ["H", 0.8333, 0.5, 0.3309], ["H", 0.0, 0.8333, 0.3309], ["H", 1.0, 0.3333, 0.3309], ["Ga", 0.0033, 0.4958, 0.0001], ["Ga", 0.1675, 0.8282, 0.9982], ["Ga", 0.9986, 0.9993, 0.9995], ["Ga", 0.1675, 0.331, 0.0017], ["Ga", 0.3341, 0.6626, 0.002], ["Ga", 0.3349, 0.1673, 0.9996], ["Ga", 0.5013, 0.4993, 0.0044], ["Ga", 0.6646, 0.835, 0.9993], ["Ga", 0.5077, 0.9969, 0.0004], ["Ga", 0.6639, 0.3289, 0.9985], ["Ga", 0.8324, 0.6612, 0.9995], ["Ga", 0.8339, 0.1706, 0.9994], ["N", 0.1651, 0.663, 0.0137], ["N", 0.3366, 0.9979, 0.0109], ["N", 0.1655, 0.1619, 0.0136], ["N", 0.3342, 0.4975, 0.0152], ["N", 0.4999, 0.8278, 0.0147], ["N", 0.5017, 0.332, 0.0141], ["N", 0.6695, 0.6697, 0.0137], ["N", 0.8309, 0.0006, 0.0122], ["N", 0.668, 0.1681, 0.0137], ["N", 0.8347, 0.4949, 0.0119], ["N", 0.0003, 0.8306, 0.0115], ["N", 0.003, 0.3329, 0.0141], ["Ga", 0.1661, 0.6662, 0.0537], ["Ga", 0.334, 0.0, 0.0526], ["Ga", 0.1665, 0.166, 0.0536], ["Ga", 0.3329, 0.5, 0.0547], ["Ga", 0.5005, 0.8327, 0.0543], ["Ga", 0.5005, 0.3324, 0.054], ["Ga", 0.6677, 0.6684, 0.0539], ["Ga", 0.8327, 0.0006, 0.0531], ["Ga", 0.6674, 0.1676, 0.0535], ["Ga", 0.8334, 0.4989, 0.0529], ["Ga", 0.0003, 0.8333, 0.0527], ["Ga", 0.0003, 0.3336, 0.054], ["N", 0.0, 0.5, 0.0669], ["N", 0.1667, 0.8333, 0.0669], ["N", 0.0, 0.0, 0.0669], ["N", 0.1667, 0.3333, 0.0669], ["N", 0.3333, 0.6667, 0.0669], ["N", 0.3333, 0.1667, 0.0669], ["N", 0.5, 0.5, 0.0669], ["N", 0.6667, 0.8333, 0.0669], ["N", 0.5, 0.0, 0.0669], ["N", 0.6667, 0.3333, 0.0669], ["N", 0.8333, 0.6667, 0.0669], ["N", 0.8333, 0.1667, 0.0669], ["Ga", 0.0, 0.5, 0.1074], ["Ga", 0.1667, 0.8333, 0.1074], ["Ga", 0.0, 0.0, 0.1074], ["Ga", 0.1667, 0.3333, 0.1074], ["Ga", 0.3333, 0.6667, 0.1074], ["Ga", 0.3333, 0.1667, 0.1074], ["Ga", 0.5, 0.5, 0.1074], ["Ga", 0.6667, 0.8333, 0.1074], ["Ga", 0.5, 0.0, 0.1074], ["Ga", 0.6667, 0.3333, 0.1074], ["Ga", 0.8333, 0.6667, 0.1074], ["Ga", 0.8333, 0.1667, 0.1074], ["N", 0.1667, 0.6667, 0.1206], ["N", 0.3333, 1.0, 0.1206], ["N", 0.1667, 0.1667, 0.1206], ["N", 0.3333, 0.5, 0.1206], ["N", 0.5, 0.8333, 0.1206], ["N", 0.5, 0.3333, 0.1206], ["N", 0.6667, 0.6667, 0.1206], ["N", 0.8333, 1.0, 0.1206], ["N", 0.6667, 0.1667, 0.1206], ["N", 0.8333, 0.5, 0.1206], ["N", 0.0, 0.8333, 0.1206], ["N", 1.0, 0.3333, 0.1206], ["Ga", 0.1667, 0.6667, 0.1611], ["Ga", 0.3333, 1.0, 0.1611], ["Ga", 0.1667, 0.1667, 0.1611], ["Ga", 0.3333, 0.5, 0.1611], ["Ga", 0.5, 0.8333, 0.1611], ["Ga", 0.5, 0.3333, 0.1611], ["Ga", 0.6667, 0.6667, 0.1611], ["Ga", 0.8333, 1.0, 0.1611], ["Ga", 0.6667, 0.1667, 0.1611], ["Ga", 0.8333, 0.5, 0.1611], ["Ga", 0.0, 0.8333, 0.1611], ["Ga", 1.0, 0.3333, 0.1611], ["N", 0.0, 0.5, 0.1743], ["N", 0.1667, 0.8333, 0.1743], ["N", 0.0, 0.0, 0.1743], ["N", 0.1667, 0.3333, 0.1743], ["N", 0.3333, 0.6667, 0.1743], ["N", 0.3333, 0.1667, 0.1743], ["N", 0.5, 0.5, 0.1743], ["N", 0.6667, 0.8333, 0.1743], ["N", 0.5, 0.0, 0.1743], ["N", 0.6667, 0.3333, 0.1743], ["N", 0.8333, 0.6667, 0.1743], ["N", 0.8333, 0.1667, 0.1743], ["Ga", 0.0, 0.5, 0.2147], ["Ga", 0.1667, 0.8333, 0.2147], ["Ga", 0.0, 0.0, 0.2147], ["Ga", 0.1667, 0.3333, 0.2147], ["Ga", 0.3333, 0.6667, 0.2147], ["Ga", 0.3333, 0.1667, 0.2147], ["Ga", 0.5, 0.5, 0.2147], ["Ga", 0.6667, 0.8333, 0.2147], ["Ga", 0.5, 0.0, 0.2147], ["Ga", 0.6667, 0.3333, 0.2147], ["Ga", 0.8333, 0.6667, 0.2147], ["Ga", 0.8333, 0.1667, 0.2147], ["N", 0.1667, 0.6667, 0.228], ["N", 0.3333, 1.0, 0.228], ["N", 0.1667, 0.1667, 0.228], ["N", 0.3333, 0.5, 0.228], ["N", 0.5, 0.8333, 0.228], ["N", 0.5, 0.3333, 0.228], ["N", 0.6667, 0.6667, 0.228], ["N", 0.8333, 1.0, 0.228], ["N", 0.6667, 0.1667, 0.228], ["N", 0.8333, 0.5, 0.228], ["N", 0.0, 0.8333, 0.228], ["N", 1.0, 0.3333, 0.228], ["H", 0.3333, 1.0, 0.249], ["H", 0.1667, 0.1667, 0.249], ["H", 0.3333, 0.5, 0.249], ["H", 0.5, 0.8333, 0.249], ["H", 0.6667, 0.6667, 0.249], ["H", 0.6667, 0.1667, 0.249], ["H", 0.8333, 0.5, 0.249], ["H", 0.0, 0.8333, 0.249], ["H", 1.0, 0.3333, 0.249], ["O", 0.9596, 0.2962, 0.6964], ["O", 0.1376, 0.5743, 0.8315], ["O", 0.1578, 0.8649, 0.618], ["Ge", 0.8304, 0.0146, 0.6305], ["O", 0.0897, 0.0263, 0.8233], ["O", 0.6913, 0.8621, 0.6183], ["O", 0.8356, 0.2167, 0.7793], ["O", 0.2985, 0.2223, 0.799], ["Si", 0.9602, 0.9495, 0.8822], ["O", 0.5383, 0.089, 0.706], ["O", 0.3349, 0.1999, 0.9624], ["O", 0.1751, 0.9935, 0.7715], ["Ge", 0.1391, 0.8301, 0.7585], ["O", 0.8415, 0.2168, 0.8773], ["Si", 0.9464, 0.201, 0.7989], ["O", 0.7062, 0.5591, 0.7537], ["O", 0.4396, 0.6489, 0.6594], ["O", 0.7752, 0.0243, 0.9249], ["O", 0.4806, 0.3183, 0.7587], ["O", 0.3556, 0.8685, 0.8772], ["O", 0.1062, 0.3642, 0.8634], ["O", 0.5009, 0.5078, 0.9647], ["O", 0.9801, 0.99, 0.6172], ["O", 0.7831, 0.3321, 0.8368], ["O", 0.4016, 0.6543, 0.8768], ["Si", 0.1626, 0.4427, 0.834], ["O", 0.1739, 0.1557, 0.6596], ["Si", 0.5828, 0.9936, 0.7238], ["O", 0.6269, 0.3062, 0.9618], ["O", 0.4009, 0.3932, 0.6543], ["O", 0.5929, 0.9764, 0.9692], ["Ge", 0.4718, 0.2709, 0.7932], ["O", 0.7831, 0.6185, 0.9628], ["O", 0.8696, 0.2341, 0.9638], ["O", 0.2931, 0.6803, 0.6197], ["O", 0.1102, 0.7967, 0.8298], ["O", 0.8293, 0.5151, 0.658], ["Si", 0.629, 0.3997, 0.7426], ["Ge", 0.2873, 0.7531, 0.7094], ["O", 0.959, 0.7386, 0.7577], ["Ge", 0.6074, 0.9913, 0.9336], ["O", 0.164, 0.5013, 0.6616], ["O", 0.3537, 0.0605, 0.8421], ["Ge", 0.136, 0.433, 0.695], ["O", 0.8551, 0.1351, 0.827], ["O", 0.8925, 0.8664, 0.9109], ["O", 0.9521, 0.4586, 0.6176], ["Si", 0.657, 0.2887, 0.9301], ["O", 0.5712, 0.4044, 0.8167], ["Ge", 0.5186, 0.4503, 0.9016], ["O", 0.1642, 0.7954, 0.9608], ["O", 0.796, 0.7396, 0.7991], ["Si", 0.2972, 0.6527, 0.652], ["O", 0.0223, 0.083, 0.7097], ["Ge", 0.2096, 0.7325, 0.8146], ["O", 0.7365, 0.0233, 0.7149], ["O", 0.6566, 0.6147, 0.6607], ["Si", 0.7709, 0.1868, 0.8472], ["Ge", 0.3292, 0.3437, 0.9509], ["O", 0.2407, 0.361, 0.7036], ["O", 0.5715, 0.1827, 0.7944], ["Si", 0.9977, 0.255, 0.886], ["O", 0.2931, 0.7689, 0.673], ["Si", 0.3689, 0.7545, 0.896], ["O", 0.7466, 0.2479, 0.6545], ["Si", 0.8266, 0.6443, 0.777], ["O", 0.9849, 0.0086, 0.962], ["Ge", 0.8907, 0.1131, 0.6966], ["O", 0.1923, 0.3553, 0.9643], ["O", 0.628, 0.6111, 0.9179], ["Si", 0.2781, 0.2667, 0.636], ["Ge", 0.4367, 0.9616, 0.8474], ["O", 0.8534, 0.6935, 0.6181], ["Ge", 0.7611, 0.7294, 0.835], ["O", 0.03, 0.3253, 0.9166], ["O", 0.495, 0.477, 0.8678], ["O", 0.5206, 0.5677, 0.614], ["O", 0.9386, 0.794, 0.6634], ["O", 0.1958, 0.3241, 0.6176], ["Ge", 0.8488, 0.9325, 0.9393], ["O", 0.3897, 0.8372, 0.8212], ["O", 0.8248, 0.3716, 0.9249], ["Si", 0.6538, 0.6272, 0.9506], ["O", 0.3097, 0.1455, 0.7096], ["Ge", 0.577, 0.1753, 0.6388], ["O", 0.7859, 0.5945, 0.8485], ["O", 0.8441, 0.0208, 0.6655], ["O", 0.0402, 0.5015, 0.9587], ["O", 0.847, 0.5312, 0.7954], ["O", 0.5161, 0.0301, 0.6189], ["Si", 0.4543, 0.5852, 0.8535], ["Ge", 0.1977, 0.6681, 0.9482], ["Si", 0.5022, 0.5567, 0.6468], ["O", 0.5934, 0.3748, 0.7097], ["O", 0.4677, 0.1886, 0.6623], ["O", 0.1044, 0.9461, 0.8774], ["O", 0.4615, 0.8309, 0.7207], ["Ge", 0.19, 0.1871, 0.6956], ["O", 0.0053, 0.1126, 0.8857], ["Ge", 0.48, 0.2038, 0.6981], ["O", 0.6132, 0.0613, 0.8504], ["Si", 0.6823, 0.1905, 0.7705], ["O", 0.855, 0.8742, 0.8563], ["O", 0.8634, 0.1666, 0.6148], ["Si", 0.942, 0.3507, 0.9406], ["Si", 0.8071, 0.6452, 0.6518], ["O", 0.185, 0.5743, 0.7178], ["O", 0.0828, 0.346, 0.8078], ["O", 0.6702, 0.3401, 0.6174], ["O", 0.591, 0.3465, 0.907], ["Si", 0.8207, 0.3958, 0.6372], ["O", 0.2097, 0.8408, 0.7257], ["O", 0.5914, 0.7012, 0.8373], ["Si", 0.1435, 0.0894, 0.7927], ["O", 0.3409, 0.1921, 0.6165], ["O", 0.5849, 0.1245, 0.9211], ["Ge", 0.014, 0.8605, 0.6311], ["O", 0.6941, 0.792, 0.959], ["O", 0.4951, 0.834, 0.9177], ["Ge", 0.17, 0.9608, 0.8445], ["O", 0.5966, 0.0396, 0.7559], ["O", 0.3357, 0.6667, 0.9645], ["O", 0.018, 0.1199, 0.7834], ["O", 0.3501, 0.3738, 0.9158], ["O", 0.2213, 0.6657, 0.9127], ["O", 0.3284, 0.4991, 0.8319], ["O", 0.7159, 0.3207, 0.7502], ["Ge", 0.7461, 0.4574, 0.8253], ["O", 0.1973, 0.7372, 0.7787]]}, "definitions": "The barrier for holes is the channel's valence edge less the insulator's, and that for electrons is the insulator's conduction edge less the channel's. By our own rule, the glass's valence edge passes over one filled level for every 20 anions, which in oxides usually puts it 0.2 to 0.7 eV under the highest, and with nitrogen can put it further. Its conduction edge passes over up to as many empty levels that are spread over fewer than ten atoms.", "run_times": ["r²SCAN and HSE06 on the channel's crystal (4 atoms): 11 s on 16 vCPUs (Intel Xeon).", "melt, quench and vibrations of the glass with PET-MAD, 6 runs (114 atoms): 1,034 to 2,218 s each on 4 vCPUs (AMD EPYC, Intel Xeon).", "r²SCAN relaxation of the glass in the DFT code, 6 runs (114 atoms): 96 to 491 s each on 16 vCPUs (AMD EPYC).", "levels of the glass in the DFT code, once with HSE06 and twice with dielectric-dependent PBE0, 6 runs (114 atoms): 272 to 315 s each on 16 vCPUs (AMD EPYC).", "melt and quench of the insulator on the channel with PET-MAD, 10 runs (297 atoms): 631 to 1,706 s each on 16 vCPUs (AMD EPYC, Intel Xeon).", "r²SCAN relaxation of the stack in the DFT code, 10 runs (387 atoms): 325 to 728 s each on 16 vCPUs (AMD EPYC, Intel Xeon)."]}